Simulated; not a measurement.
{"material": "amorphous Hf₇₈La₁₄Si₈ oxide", "family": "amorphous high-κ oxides", "design": {"base": "Hf", "second": "La", "second_percent": 14, "third": "Si", "third_percent": 8, "fourth": null, "fourth_percent": 0, "nitrogen": 0}, "nominal_atomic_percent": {"Hf": 26.62, "La": 4.78, "O": 65.87, "Si": 2.73}, "method": "One cell of this glass, which learned potentials quenched from the melt and DFT then relaxed. One cell's values scatter about the glass's. Springs kept the hot anions from pairing. So fast a quench leaves more disorder than a real glass has, and the composition may really crystallise or unmix. VASP then calculated the cells in r²SCAN+rVV10 at one k-point, without spin. A cell counts as relaxed if no force is over 0.15 eV/Å. A learned potential proposes how the ions follow a strain or a field, and directions in which it slides are pinned. That can leave one cell's modulus a fifth too high. The moduli are Voigt's averages, an upper bound. Neighbours are counted within 1.32 times the cation's usual distance to its three nearest anions, and their means are over the cations. The mean bond length averages each kind of bond's median. The formation energy is from the elements' crystals and molecules, whose runs had their own cutoff and k-meshes, with no correction. The electrons' responses are plain r²SCAN's. The spectrum is of independent electrons on a finer mesh, with the empty bands raised by HSE06's shift. Tauc's line is fitted where α is 30,000 to 200,000 per cm, and no gap is given where it ends well below the cells' lowest transitions. The index is at 633 nm, from ε∞ in a finite field, with that spectrum's dispersion.", "check_against_measurements": {"summary": "Against measurements on dense films and bulk glasses of oxides and oxynitrides, this method's mean error, and its root-mean-square error in a change, were: density 1% low and 5% (45 cases); Young's modulus 18% low and 21% (29 cases); index 1% high and 3% (34 cases); dielectric constant κ 3% low and 37% (76 cases); Tauc gap 13% low and 23% (31 cases, and 1 with no value). Over amorphous materials of all sorts, they were 1% high and 2% for 50 bond lengths, and 1% high and 13% for 53 coordination numbers. No formation energy or thermal conductivity was compared.", "properties": {"density": {"bar": "met", "least_change_taken_as_resolved": "12%"}, "Young's modulus": {"bar": "missed, with an error in a change of 21% (23% among films), against a bar of 11% and 64% for predicting no change", "least_change_taken_as_resolved": "26%"}, "refractive index": {"bar": "missed, with an error in a change of 4.1% among films, against a bar of 3.5% and 19% for predicting no change", "least_change_taken_as_resolved": "7%"}, "dielectric constant κ": {"bar": "missed, with an error in a change of 37% (45% among films), against a bar of 15% and 90% for predicting no change", "least_change_taken_as_resolved": "57%"}, "Tauc gap": {"bar": "missed, with an error in a change of 23%, against a bar of 9% and 39% for predicting no change", "least_change_taken_as_resolved": "26%"}, "mean bond length": {"bar": "missed, with an error in a change of 2.7% among films, against a bar of 2% and 22% for predicting no change", "least_change_taken_as_resolved": "4%"}, "mean coordination number": {"bar": "missed, with an error in a change of 13% (15% among films), against a bar of 10% and 69% for predicting no change", "least_change_taken_as_resolved": "17%"}}}, "atoms_in_the_cell": {"Hf": 27, "La": 4, "O": 66, "Si": 3}, "density_g_per_cm3": 8.299, "youngs_modulus_gpa": 121.598, "mean_coordination": 6.412, "mean_bond_length_angstrom": 2.145, "formation_energy_ev_per_atom": -3.673, "static_dielectric_constant": 17.025, "refractive_index": 2.021, "tauc_gap_ev": 5.519, "bulk_modulus_gpa": 99.602, "shear_modulus_gpa": 46.894, "electronic_dielectric_constant": 3.974, "hse06_gap_between_levels_at_gamma_ev": 5.446, "failures": [], "structure_from_the_learned_potential": {"cubic_cell_side_angstrom": 10.983, "positions_angstrom": {"Hf": [[1.837, 2.593, 2.726], [7.14, 8.311, 6.322], [5.321, 2.087, 4.573], [8.2, 6.199, 2.1], [1.849, 10.635, 9.036], [10.39, 8.232, 3.756], [5.71, 5.169, 7.327], [0.663, 2.818, 6.372], [4.525, 0.268, 0.005], [4.669, 9.925, 3.587], [4.432, 10.445, 6.739], [10.707, 4.914, 4.138], [2.237, 6.43, 10.031], [9.589, 5.345, 7.142], [1.798, 10.766, 5.096], [4.823, 8.354, 9.35], [5.165, 7.051, 1.981], [7.209, 5.508, 10.103], [7.246, 4.697, 4.684], [1.767, 2.743, 10.474], [7.831, 10.159, 3.574], [9.878, 10.208, 6.575], [4.842, 3.596, 1.662], [9.912, 8.038, 8.991], [2.438, 8.634, 1.403], [0.032, 5.631, 0.867], [7.533, 9.155, 0.696]], "La": [[7.913, 2.474, 1.301], [7.33, 2.22, 7.523], [1.714, 7.244, 6.398], [10.699, 10.89, 1.465]], "O": [[0.702, 6.714, 4.451], [5.549, 1.11, 6.634], [6.14, 9.521, 5.064], [1.438, 0.702, 3.346], [0.841, 4.501, 10.48], [7.763, 4.438, 6.794], [2.985, 1.17, 10.044], [2.126, 3.108, 7.803], [10.172, 6.461, 2.594], [0.241, 7.053, 10.129], [5.587, 8.92, 7.506], [3.712, 5.276, 7.045], [2.971, 7.818, 8.739], [2.515, 0.028, 7.093], [1.422, 3.298, 4.595], [5.567, 1.811, 0.58], [6.205, 3.392, 3.155], [5.915, 9.727, 10.565], [8.498, 9.064, 7.648], [8.728, 8.801, 5.095], [9.059, 5.803, 5.182], [8.543, 8.264, 2.434], [6.553, 6.205, 3.29], [0.437, 9.257, 5.423], [9.867, 10.188, 3.391], [1.683, 9.747, 10.852], [9.135, 9.041, 10.572], [0.512, 1.305, 9.326], [9.175, 1.67, 3.039], [8.649, 4.457, 3.114], [0.182, 9.62, 8.249], [0.549, 4.265, 2.346], [5.517, 3.847, 5.753], [3.322, 9.231, 5.331], [2.974, 3.087, 1.011], [1.762, 6.731, 1.053], [0.742, 1.926, 1.004], [9.902, 2.997, 5.191], [8.677, 6.256, 8.828], [3.768, 8.142, 2.925], [4.004, 7.651, 0.177], [1.52, 5.698, 8.228], [0.317, 4.842, 6.194], [6.441, 4.049, 8.893], [10.137, 3.193, 7.975], [0.314, 0.817, 6.096], [3.996, 10.246, 8.992], [5.848, 6.603, 8.944], [9.01, 2.121, 10.181], [10.451, 7.179, 7.193], [3.872, 0.507, 4.792], [6.578, 4.423, 0.716], [8.642, 0.425, 5.326], [3.777, 10.435, 1.671], [6.18, 9.068, 2.446], [9.252, 0.752, 7.95], [7.468, 2.546, 5.037], [3.825, 2.664, 3.288], [6.463, 6.477, 6.004], [8.071, 10.855, 1.533], [0.85, 8.945, 2.498], [9.005, 5.42, 0.384], [4.194, 5.41, 1.925], [3.306, 4.628, 9.618], [6.84, 7.089, 0.597], [6.183, 0.537, 3.508]], "Si": [[2.697, 4.587, 8.094], [9.98, 1.831, 8.939], [8.896, 1.888, 4.588]]}}, "structure_relaxed_by_dft": {"cubic_cell_side_angstrom": 10.924, "positions_angstrom": {"Hf": [[1.82, 2.544, 2.691], [7.085, 8.246, 6.252], [5.267, 2.093, 4.577], [8.16, 6.092, 2.062], [1.895, 10.447, 8.963], [10.306, 8.15, 3.728], [5.588, 5.162, 7.327], [0.692, 2.778, 6.38], [4.527, 0.304, 10.919], [4.669, 9.895, 3.556], [4.407, 10.393, 6.671], [10.647, 4.842, 4.117], [2.276, 6.483, 10.007], [9.542, 5.313, 7.11], [1.757, 10.686, 5.036], [4.817, 8.367, 9.285], [5.157, 7.008, 1.96], [7.174, 5.477, 10.043], [7.164, 4.696, 4.697], [1.683, 2.632, 10.392], [7.822, 10.208, 3.54], [9.81, 10.106, 6.54], [4.802, 3.573, 1.659], [9.869, 7.979, 8.942], [2.444, 8.612, 1.442], [0.079, 5.59, 0.85], [7.524, 9.089, 0.692]], "La": [[7.897, 2.472, 1.312], [7.242, 2.234, 7.544], [1.741, 7.212, 6.318], [10.618, 10.748, 1.368]], "O": [[0.693, 6.634, 4.412], [5.508, 1.12, 6.596], [6.097, 9.508, 5.038], [1.441, 0.655, 3.267], [1.113, 4.537, 10.458], [7.682, 4.455, 6.831], [2.933, 1.102, 9.989], [2.109, 3.155, 7.896], [10.124, 6.369, 2.565], [0.219, 6.998, 10.123], [5.526, 8.837, 7.417], [3.595, 5.311, 6.853], [2.867, 8.022, 8.713], [2.478, 0.01, 7.034], [1.431, 3.204, 4.586], [5.585, 1.844, 0.559], [6.145, 3.422, 3.188], [5.901, 9.684, 10.509], [8.416, 8.962, 7.614], [8.668, 8.752, 5.043], [8.995, 5.772, 5.161], [8.546, 8.183, 2.357], [6.526, 6.19, 3.277], [0.419, 9.178, 5.377], [9.839, 10.128, 3.367], [1.655, 9.681, 10.835], [9.142, 9.043, 10.512], [0.486, 1.188, 9.258], [8.981, 1.553, 3.105], [8.607, 4.389, 3.132], [0.182, 9.524, 8.18], [0.549, 4.197, 2.335], [5.451, 3.816, 5.79], [3.29, 9.178, 5.278], [2.975, 2.962, 0.948], [1.768, 6.73, 1.076], [0.631, 1.918, 0.984], [9.855, 2.968, 5.202], [8.659, 6.206, 8.811], [3.787, 8.1, 2.923], [3.984, 7.641, 0.156], [1.499, 5.762, 8.216], [0.334, 4.782, 6.178], [6.345, 4.024, 8.897], [10.095, 3.127, 7.952], [0.285, 0.797, 6.046], [4.084, 10.283, 8.905], [5.867, 6.628, 8.884], [8.942, 2.081, 10.125], [10.386, 7.144, 7.129], [3.828, 0.518, 4.757], [6.591, 4.461, 0.801], [8.552, 0.401, 5.357], [3.783, 10.403, 1.65], [6.183, 9.039, 2.418], [9.147, 0.692, 7.91], [7.404, 2.557, 5.086], [3.789, 2.679, 3.268], [6.366, 6.419, 5.959], [8.048, 10.81, 1.484], [0.856, 8.874, 2.525], [9.0, 5.305, 0.362], [4.138, 5.393, 1.855], [3.535, 4.898, 9.42], [6.818, 7.048, 0.573], [6.138, 0.588, 3.471]], "Si": [[2.682, 4.668, 8.039], [9.907, 1.747, 8.884], [8.812, 1.872, 4.65]]}}, "run_times": ["melt and quench on the learned potential PET-MAD-S 1.6 (with VASP's single points, to correct its pressure), 6 runs (97 to 102 atoms): 3,108 to 7,745 s each on 4 vCPUs (AMD EPYC, Intel Xeon).", "r²SCAN+rVV10 relaxation in VASP, 6 runs (97 to 102 atoms): 506 to 3,589 s each on 16 vCPUs (AMD EPYC, Intel Xeon).", "r²SCAN response to a field in VASP, 4 runs (97 to 102 atoms): 1,177 to 2,418 s each on 16 vCPUs (AMD EPYC, Intel Xeon).", "r²SCAN+rVV10 force constants in VASP, 4 runs (97 to 102 atoms): 748 to 1,043 s each on 16 vCPUs (AMD EPYC, Intel Xeon).", "r²SCAN+rVV10 elastic constants in VASP, 6 runs (97 to 102 atoms): 1,094 to 1,915 s each on 16 vCPUs (AMD EPYC, Intel Xeon).", "HSE06 levels in VASP, 4 runs (97 to 102 atoms): 266 to 398 s each on 16 vCPUs (AMD EPYC, Intel Xeon).", "r²SCAN optical spectrum in VASP, 4 runs (97 to 102 atoms): 633 to 1,116 s each on 16 vCPUs (AMD EPYC, Intel Xeon)."]}